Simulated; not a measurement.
{"formula": "SrLaSn2", "space_group": "P4/mmm", "property": "plasma frequency and Fermi velocity", "method": {"name": "r²SCAN", "program": "The DFT code and BoltzTraP2 26.3.1", "known_error": "In our tests on 28 metals, its plasma frequencies missed the measured ones by 13% in the median and were mostly too high, most of all in the magnets Fe and FeSn, at 1.7 and 2.6 times the measured."}, "notes": ["BoltzTraP2 interpolated the bands from 165 irreducible k-points. The sums over the Fermi surface are at 300 K, without spin–orbit coupling. The plasma frequency is Drude's, unscreened. All electrons are taken to have one mean free path λ, which isn't calculated. Correlations that make electrons heavier are left out."], "structure": {"cell": {"a": 3.679, "c": 9.245}, "sites": [["Sr", "1a", 0, 0, 0], ["La", "1b", 0, 0, 0.5], ["Sn", "2h", 0.5, 0.5, 0.2551]], "relaxed_in": "r²SCAN", "starting_structure": "a calculated one from the Alexandria database"}, "values": {"plasma_frequency_eV": 4.89, "rms_fermi_velocity_1e5_m_per_s": 7.34, "resistivity_times_mean_free_path_1e-16_ohm_m2": 16.3, "lowest_plasma_frequency_eV": 3.34, "highest_plasma_frequency_eV": 5.51, "resistivity_times_mean_free_path_along_best_axis_1e-16_ohm_m2": 13.4, "resistivity_times_mean_free_path_along_worst_axis_1e-16_ohm_m2": 28.8}, "ground_state": {"method": "r²SCAN", "program": "dft", "energy_above_hull_meV_per_atom": 115, "magnetic_order": "none"}, "notes_on_the_results": {"notes": ["The plasma frequency is 5.51 eV in the ab plane and 3.34 along c, with a root mean square of 4.89. On their own k-mesh, these sums have 0.53 states per eV and atom at the Fermi level.", "The resistivity times λ is 13.4 × 10⁻¹⁶ Ω m² in the ab plane and 28.8 along c, with a harmonic mean of 16.3."]}, "run_times": {"this_property": ["r²SCAN single point with band energies, 3 runs (4 atoms, 384 k-points): from 14 s (bands at 72 k-points) to 25 s (bands at 320 k-points) on 4 vCPUs (Intel Xeon), summing to 56 s.", "BoltzTraP2, band interpolation and Boltzmann transport, 2 runs (4 atoms, 4 bands): 8 s (72 irreducible k-points) and 8 s (165 irreducible k-points) on 4 vCPUs (AMD EPYC).", "Together these used 4.8 vCPU-minutes."]}}